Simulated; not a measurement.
{"formula": "Zn3GaB6PO12", "space_group": "R3m", "property": "refractive index and optical absorption", "method": {"name": "r²SCAN by independent particles, moved to HSE06's gap, without excitons, local fields, phonons or spin–orbit coupling", "program": "dft", "known_error": "In our tests on 54 crystals with direct gaps over 1.2 eV, it missed the refractive index measured below the gap by 3% on average, while Abbe numbers were about a quarter too high, and absorption near the edge was often only half the measured."}, "notes": ["The remaining notes are on the crystal's structure and ground state.", "The gap in r²SCAN is typically 20 to 30% too narrow, by our tests."], "values": {"refractive_index_at_long_wavelengths": 1.84, "electronic_permittivity": 3.4, "refractive_index_at_589_nm": 1.87, "refractive_index_at_589_nm_by_polarisation": {"across c": 1.86, "along c": 1.89}, "birefringence_at_long_wavelengths": 0.023, "birefringence_at_589_nm": 0.026, "abbe_number": 46, "onset_of_direct_absorption_at_1_per_μm_eV": 5.78, "onset_above_band_gap_eV": 0.04, "onset_of_direct_absorption_at_10_per_μm_eV": 6.86, "direct_absorption_at_589_nm_per_μm": 0, "efficiency_of_an_ideal_solar_cell_0.5_μm_thick_by_direct_absorption_percent": 0.0}, "structure": {"cell": {"a": 10.799, "c": 6.58}, "sites": [["Zn", "9b", 0.1115, 0.8885, 0], ["Ga", "3a", 0, 0, 0.4594], ["B", "18c", 0.0835, 0.4147, 0.2781], ["P", "3a", 0, 0, 0.1196], ["O", "9b", 0.0917, 0.9083, 0.5885], ["O", "9b", 0.1906, 0.8094, 0.1999], ["O", "18c", 0.0501, 0.3821, 0.494]], "relaxed_in": "r²SCAN", "starting_structure": "a calculated one from the Materials Project"}, "ground_state": {"method": "r²SCAN", "program": "dft", "energy_above_hull_meV_per_atom": 0, "magnetic_order": "none"}, "notes_on_the_results": {"notes": ["Every transition is moved up by 0.94 eV, which makes the least direct gap 5.74 eV, as in HSE06. That is also its band gap.", "The transition across r²SCAN's least direct gap, at Γ, is allowed: its Kane energy 2|p|²/m is 2.20 eV, as a mean over polarisations (3.3 across c and 0.00 along c). That is summed over the 2 transitions within about 0.03 eV of the lowest.", "Some polarisation reaches 1 per μm at 5.76 eV, and at 6.27 eV all of them do, a spread of 0.51 eV. By axis, it is first reached at 5.76 eV across c and 6.27 eV along c.", "Up to 13 eV, the mean ε₂, smoothed, has peaks of 5.7 at 7.3 eV, 4.9 at 8.5 eV and 2.5 at 10.1 eV.", "The onsets share the error of HSE06's gap. In our tests on crystals other than halides to which it gave 4 to 6 eV, HSE06 missed 14 measured band gaps by 0.4 eV on average, nearly always too narrow, and 28 edges of absorption by as much, either way."]}, "run_times": {"this_property": ["HSE06 single point with band energies (23 atoms, 3×3×3 k-mesh, bands at 4 k-points): 29 s on 16 vCPUs (AMD EPYC).", "r²SCAN single point with independent-particle optics, 2 runs (23 atoms, 80 k-points): 23 s (1 k-point for the optics, 38 empty bands) and 5.1 min (55 empty bands) on 4 vCPUs (AMD EPYC).", "Together these used 30 vCPU-minutes."]}}